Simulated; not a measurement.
{"formula": "La2MnAl3", "space_group": "R-3m", "property": "magnetocrystalline anisotropy and orbital moments", "method": {"name": "r²SCAN with spin–orbit coupling, in the projected form, by second variation, summed by tetrahedra", "program": "dft", "known_error": "On 20 ferromagnetic metals in our tests, given their measured structures and orders, it had the measured easy direction for 16 and the anisotropy constant within a factor of two for 10, but another order can reverse its sign. r²SCAN has no unique form for spins that can tilt. On 60 random magnets with small cells, in the DFT code but with smearing, older PAW data and coarser k-meshes, the spin–orbit part in its multicollinear form, which we trust less, differed from the projected form's by a median of 21%, and had the other sign for 6. In the projected form, second variation came within 10% of self-consistent runs for 56 of the 58 of those that had both."}, "notes": ["The anisotropy is for 0 K, and includes the dipolar energy. We haven't tested the orbital moments against measurements.", "The remaining notes are on the crystal's structure and ground state.", "r²SCAN can give a metal moments that are too large, or that the real one lacks, and can choose the wrong order."], "structure": {"cell": {"a": 5.817, "c": 13.727}, "sites": [["La", "6c", 0, 0, 0.3782], ["Mn", "3a", 0, 0, 0], ["Al", "9d", 0.5, 0, 0.5]], "relaxed_in": "r²SCAN", "starting_structure": "a calculated one from the Alexandria database"}, "values": {"anisotropy_constant_MJ_per_m3": -0.23, "anisotropy_energy_meV_per_magnetic_atom": -0.19, "easy_plane_at_right_angles_to": "c", "direction_is_clear_of_the_k_point_error": true, "field_that_turns_it_out_of_the_plane_T": 1.7, "spin_magnetisation_T": 0.34, "orbital_moments_μB": {"spins along c": {"Mn": -0.012}, "spins along a": {"Mn": 0.004}}}, "ground_state": {"method": "r²SCAN", "program": "dft", "energy_above_hull_meV_per_atom": 0, "magnetic_order": "ferromagnetic"}, "notes_on_the_results": {"notes": ["Spin–orbit coupling is added to the collinear state by second variation. In r²SCAN the spin moments within atomic spheres are Mn 4.01, Al −0.04 μB.", "The spins lie in the plane at right angles to c. Along c they cost 0.194 meV per magnetic atom more, so K = −0.232 MJ/m³, to within about 0.011 from the k-points and how they are summed.", "In meV per magnetic atom, the energy along a less that along c is made of −0.198 from spin–orbit coupling in second variation with smearing, +0.003 from removing the smearing and +0.000 from the dipolar fields between the atoms (without a sample's shape). Half the change in each element's spin–orbit energy is La −0.070, Mn −0.145, Al +0.014. That splits what two elements cause together equally between them, and would add up to the first part if second order were exact.", "Orbital moments are means over a site's atoms, projected on orthogonalised (Löwdin) atomic orbitals, in second variation, and positive where parallel to the atom's spin.", "As a magnet it has no easy axis, and so no magnetic hardness.", "The dipolar part is summed over the spin density of the run without spin–orbit coupling. It leaves out each atom's field on itself, taking an atom to be all the points that lie nearest to it. With touching spheres as the atoms, it would be −0.002 meV per magnetic atom, in place of +0.000.", "In its projected form, r²SCAN sees the spin density only along the direction that is being tested, so a tilt of the spins away from that direction has no exchange field.", "The finest k-mesh has 2,744 points. The directions' energies are summed on it by tetrahedra, which have no smearing but converge more slowly with the k-mesh. The density, the spin and orbital moments and the elements' shares have a Gaussian smearing of 0.1 eV. The PAW data and the cutoff, of 528 eV, are the defaults of the DFT code."]}, "run_times": {"this_property": ["r²SCAN single point (6 atoms, 7×7×7 k-mesh, spin-polarised): 12 s on 4 vCPUs (Intel Xeon).", "NumPy and SciPy, dipolar sum over the spin density: 3 s on 4 vCPUs (Intel Xeon).", "r²SCAN single point with force-theorem magnetic anisotropy, continued from the converged state (6 atoms, 7×7×7 k-mesh, 14×14×14 k-mesh for the non-self-consistent bands, spin-polarised): 88 s on 4 vCPUs (Intel Xeon).", "Together these used 6.9 vCPU-minutes."]}}